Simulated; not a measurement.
{"formula": "La5AlTe4", "space_group": "I4/m", "property": "Bader charges", "method": {"name": "r²SCAN+rVV10, with Bader's analysis of the density", "program": "our DFT code", "known_error": "In our tests on over 100 crystals, our DFT code's and VASP's mean charges of an element differed by 0.01 e in the median, and by about 0.3 e at most, in perchlorates, where our DFT code's match a calculation with all the electrons."}, "notes": ["Sites are numbered by element in the order of the structure's list, and are given only where an element's atoms differ by 0.05 e or more.", "A Bader charge is not an oxidation state: in a salt it's usually smaller, and in an alloy it also counts how the atoms share the space.", "Our own script averages the atoms' charges, and gives any maximum of the density on a bond between two like atoms of a non-metal or metalloid to those atoms.", "Electrons between the atoms, as in an electride, count as an atom's unless the density has a maximum there.", "The values leave out spin–orbit coupling."], "structure": {"cell": {"a": 10.232, "c": 6.456}, "sites": [["La", "2a", 0, 0, 0], ["La", "8h", 0.2097, 0.4025, 0], ["Al", "2b", 0, 0, 0.5], ["Te", "8h", 0.0966, 0.6974, 0]], "relaxed_in": "r²SCAN+rVV10", "starting_structure": "a calculated one from the Alexandria database"}, "values": {"mean_charges_e": {"La": 1.46, "Al": -1.65, "Te": -1.41}, "charges_of_unlike_sites_e": {"La1": 1.41, "La2": 1.47}, "mean_basin_volumes_Å3": {"La": 25.4, "Al": 40.2, "Te": 42.7}}, "ground_state": {"method": "r²SCAN+rVV10", "program": "our DFT code", "energy_above_hull_meV_per_atom": 16, "magnetic_order": "none"}, "run_times": {"this_property": ["Our DFT code, r²SCAN+rVV10 single point with Bader charges (10 atoms, 256 k-points): 17 s on 16 vCPUs (AMD EPYC)."]}}